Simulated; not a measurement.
{"formula": "H2O", "space_group": "C222_1", "property": "refractive index and optical absorption", "method": {"name": "r²SCAN+rVV10 by independent particles, moved to HSE06's gap, without excitons, local fields, phonons or spin–orbit coupling", "program": "dft", "known_error": "In our tests on 54 crystals with direct gaps over 1.2 eV, it missed the refractive index measured below the gap by 3% on average, while Abbe numbers were about a quarter too high, and absorption near the edge was often only half the measured."}, "notes": ["Local fields would lower the index and the absorption most for light polarised perpendicular to its chains.", "The onsets share the error of HSE06's gap. In our tests on 19 crystals other than halides to which it gave over 6 eV, HSE06 missed the measured gap, mostly an edge of absorption, by 0.65 eV on average, and was usually too narrow.", "The remaining notes are on the crystal's structure and ground state.", "The gap in r²SCAN+rVV10 is typically 20 to 30% too narrow, by our tests."], "caution": "The crystal's structure or ground state is in some doubt; see the notes after the results.", "structure": {"cell": {"a": 4.397, "b": 7.119, "c": 6.541}, "sites": [["H", "4a", -0.0162, 0, 0], ["H", "4b", 0, 0.1587, 0.25], ["H", "8c", 0.1957, 0.2246, 0.4793], ["O", "8c", -0.0101, 0.1581, 0.0658]], "relaxed_in": "r²SCAN+rVV10", "starting_structure": "a calculated one from the Materials Project"}, "values": {"refractive_index_at_long_wavelengths": 1.4, "electronic_permittivity": 1.97, "refractive_index_at_589_nm": 1.41, "refractive_index_at_589_nm_by_polarisation": {"along a": 1.39, "along b": 1.42, "along c": 1.43}, "birefringence_at_long_wavelengths": 0.039, "birefringence_at_589_nm": 0.041, "abbe_number": 83, "onset_of_direct_absorption_at_1_per_μm_eV": 7.69, "onset_above_band_gap_eV": 0.79, "onset_of_direct_absorption_at_10_per_μm_eV": 8.14, "direct_absorption_at_589_nm_per_μm": 0, "efficiency_of_an_ideal_solar_cell_0.5_μm_thick_by_direct_absorption_percent": 0.0}, "measured": ["Measured on H2O (ice, P63/mmc): electronic permittivity 1.72 (optical value).", "Measured on H2O (ice I, P63/mmc): electronic permittivity 1.72 (243 K, square of optical refractive index).", "Measured on H2O (ice, P63/mmc): refractive index 1.313 (at 589 nm).", "Measured on H2O (hexagonal ice, P63/mmc): refractive index 1.3133 (at 486 nm, in the basal plane, 270 K).", "Measured on H2O (ice, P63/mmc): refractive index 1.31 (single crystal, along c, typical value).", "Measured on H2O (ice I, P63/mmc): refractive index 1.309 (at 589 nm, in the basal plane, 270 K).", "Measured on H2O (ice, P63/mmc): refractive index 1.3147 (at 486.1 nm, along c, 273 K).", "Measured on H2O (ice, P63/mmc): refractive index 1.309 (visible).", "Measured on H2O (ice Ih, P63/mmc): refractive index 1.3104 (at 589 nm, along c, 270.15 K, relative to vacuum).", "Measured on H2O (ice, P63/mmc): size of the birefringence 0.0014 (at 486 nm, 270 K).", "Measured on H2O (ice, hexagonal, P63/mmc): size of the birefringence 0.0014 (at 589 nm)."], "ground_state": {"method": "r²SCAN+rVV10", "program": "dft", "energy_above_hull_meV_per_atom": 57, "magnetic_order": "none"}, "notes_on_the_results": {"notes": ["Every transition is moved up by 1.36 eV, which makes the least direct gap 7.31 eV, as in HSE06. The band gap in HSE06 is 6.89 eV, and without phonons nothing is absorbed between the two.", "The transition across r²SCAN+rVV10's least direct gap, at Γ, is weak: its Kane energy 2|p|²/m is 0.21 eV, as a mean over polarisations (0.00 along a, 0.00 along b and 0.62 along c). The first transition at that point whose mean Kane energy is 1 eV or more lies 0.46 eV higher.", "Direct absorption that is under 1 per μm, but can still matter in a thick piece, begins at the least direct gap of 7.31 eV.", "Some polarisation reaches 1 per μm at 7.62 eV, and at 7.84 eV all of them do, a spread of 0.21 eV. By axis, it is first reached at 7.65 eV along a, 7.84 eV along b and 7.62 eV along c.", "Up to 14 eV, the mean ε₂, smoothed by 0.1 eV, has peaks of 0.90 at 10.0 eV and 1.1 at 12.3 eV.", "The remaining notes are on the crystal's structure and ground state.", "The crystal's relaxation moved far from the starting structure.", "The crystal lies 57 meV per atom above another structure of this formula, one from the Materials Project in space group R-3, made of separate H₂O molecules."]}, "run_times": {"this_property": ["HSE06 single point with band energies (12 atoms, 63 k-points, bands at 4 k-points): 13 s on 16 vCPUs (AMD EPYC).", "r²SCAN+rVV10 single point with independent-particle optics (12 atoms, 180 k-points, 45 bands, k·p interpolation between the k-points): 30 s on 4 vCPUs (AMD EPYC).", "r²SCAN+rVV10 single point with independent-particle optics (12 atoms, 180 k-points, 1 k-point for the optics, 21 empty bands): 10 s on 4 vCPUs (AMD EPYC).", "Together these used 6.1 vCPU-minutes."]}}